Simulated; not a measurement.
{"material": "amorphous SiO₂/largely crystalline HfO₂ with an oxide layer of 75% Y and 25% B", "family": "dipole layers between amorphous silica and largely crystalline hafnia", "design": {"dopant": "Y", "codopant": "B", "share": 25}, "added_cations_1e14_per_cm2": {"B": 1.81, "Y": 5.44}, "method": "Learned potentials made this structure. NEP89 quenched the two films, and PET-MAD relaxed them, and then, with every mass set to 25 u, melted the middle of the stack at 5000 K, held it at 3200 K for 4.5 ps, cooled it to 1400 K in 9 ps and then to 100 K, and relaxed it. r²SCAN at 500 eV (PAW, Γ point, dipole correction) then relaxed it for up to 12 steps, towards 0.12 eV/Å. Atoms tagged 0 stayed where the potentials put them, and those tagged 2 moved as one body. The undoped stacks' and crystalline oxides' values were calculated beforehand in the DFT code, with the same PAW files. A threshold shift is the vacuum step of a blank, which is the same stack with a layer of HfO₂, less this stack's.", "check_against_measurements": "This method missed its check: for six elements, differences between mean shifts were 0.32 V off, where 0.25 was allowed and predicting no change gives 0.44. That supports a large change's direction, and not its size. The other quantities are unchecked. No measured shift was compared for B. Measured with Y alone, in other stacks: −0.14 V for 0.1 nm of its oxide, and −0.22 V for 0.7 nm (Zheng et al., IEEE Transactions on Electron Devices, 2022).", "limits": "There is no silicon channel, gate metal or fixed charge, and the layer was put at the interface by hand. The potentials have no explicit long-range electrostatics. PET-MAD's energies favour large dipoles more than r²SCAN's do, so it probably exaggerates differences between layers. The slab's free faces can set its gap. The melt's height is fixed by an assumed volume for each oxide, which the added thickness mostly repeats.", "note": "This is one small glass. Its step scatters from glass to glass by 0.6 to 1.2 V, depending on the layer, so only the mean of many is a prediction. A state's shares are as the DFT code divides it among the atoms, and another division would give other shares.", "zero_of_the_shifts": "The blank only adds HfO₂ to HfO₂, which should shift nothing, yet its vacuum step lies 0.26 ± 0.05 V from that of the stack with no layer, for an unknown cause. So the zero of these shifts is unsure by about that much, and those from the blank were mostly more negative than the measured ones.", "threshold_shift_of_all_cells_V": {"mean": -0.289, "standard_error": 0.069, "cells": 127, "mean_from_the_stack_with_no_layer": -0.021}, "r2SCAN": {"vacuum_step_hafnia_less_silica_eV": -1.43, "slab_gap_eV": 4.181, "highest_filled_state_shares": {"Si": 0.0, "O": 0.93, "Hf": 0.03, "Y": 0.03, "B": 0.0}, "lowest_empty_state_shares": {"Si": 0.0, "O": 0.4, "Hf": 0.6, "Y": 0.0, "B": 0.0}, "threshold_shift_V": -0.592, "largest_force_left_eV_per_angstrom": 0.099, "dopants": {"B": {"effective_coordination_number": 2.92, "oxygen_bond_angstrom": 1.369, "share_of_its_oxygens_on_Si": 0.17, "share_of_its_oxygens_on_Hf": 0.5}, "Y": {"effective_coordination_number": 4.58, "oxygen_bond_angstrom": 2.232, "share_of_its_oxygens_on_Si": 0.38, "share_of_its_oxygens_on_Hf": 0.48}}, "Si_O_Si_bridges": 44, "oxygens_on_one_Si": 8, "O_O_bonds": 0}, "structure_from_the_learned_potentials": {"cell_angstrom": [10.5, 10.5, 29.0], "elements": "Si O Si O Si O Si Si O O O Si O Si O O O Si O O O O Si O Si O O O O Si O O O O O O Si Si Si Si Si O O O O O Si O O O O O O O O O Si O O O Si Si O O O Si O Si O O Si Si O O Hf Hf O O Hf O Hf O O O O Hf Hf O Hf O Hf O O Hf O O O O O Hf O Hf O O O O Hf O O O O Hf O O Hf O O Hf Hf O O Hf O Hf Hf O Hf O O O Hf O O O Hf O O O O O O Hf Hf O O O O Y O B Y O Y B O Y O O Y O Y O O O", "tags": "01010000111111011111110110011001001011101000011110000010000101001101001012122112212112211222111221112121111122121111221112221212122122122212122211111111111111111111", "positions_angstrom": [[3.743, 9.258, 7.294], [5.232, 4.814, 9.939], [0.996, 9.025, 6.452], [4.855, 10.457, 13.556], [5.669, 6.847, 7.46], [3.729, 0.395, 7.507], [1.188, 6.043, 6.133], [9.689, 3.949, 5.901], [9.504, 6.77, 11.574], [0.677, 1.391, 16.24], [7.22, 2.897, 12.853], [8.732, 1.266, 9.367], [3.055, 8.809, 12.618], [1.441, 3.554, 10.706], [6.398, 7.084, 8.885], [2.769, 6.253, 12.778], [2.788, 0.893, 12.076], [5.66, 6.334, 10.177], [0.402, 4.509, 9.866], [9.21, 0.008, 10.281], [2.865, 4.204, 14.634], [0.821, 2.069, 10.694], [3.985, 4.706, 6.254], [7.14, 0.355, 11.712], [1.272, 0.704, 11.464], [5.349, 4.508, 5.328], [6.988, 3.467, 7.162], [8.301, 2.397, 10.481], [1.473, 10.117, 10.271], [10.188, 5.199, 8.567], [9.614, 4.097, 7.529], [0.289, 0.334, 12.674], [8.946, 6.193, 8.852], [3.477, 3.138, 6.493], [1.598, 4.016, 12.261], [4.702, 2.614, 8.574], [3.308, 10.338, 13.214], [9.254, 7.457, 13.07], [4.581, 3.31, 10.015], [4.295, 1.884, 7.19], [7.051, 2.015, 11.527], [2.595, 9.152, 6.144], [4.532, 5.652, 7.504], [8.241, 4.316, 5.196], [0.747, 9.041, 8.063], [2.966, 3.512, 10.144], [2.912, 4.612, 13.02], [7.927, 8.423, 10.331], [8.664, 8.98, 12.722], [8.18, 1.117, 6.158], [0.695, 7.567, 5.786], [9.844, 1.242, 8.167], [0.072, 10.287, 5.964], [0.232, 5.026, 5.315], [1.907, 7.603, 10.527], [2.716, 5.594, 5.729], [6.854, 4.629, 6.011], [5.634, 1.477, 6.377], [7.288, 1.22, 8.569], [5.577, 2.391, 10.906], [9.772, 1.103, 6.516], [8.234, 9.714, 11.309], [5.046, 8.304, 6.957], [3.22, 8.6, 8.687], [7.085, 6.102, 11.022], [8.432, 6.879, 10.334], [6.85, 6.189, 6.52], [1.761, 8.824, 9.393], [0.929, 5.877, 7.744], [10.278, 2.436, 5.717], [3.047, 7.463, 11.722], [7.044, 1.832, 7.072], [9.366, 6.474, 18.093], [3.063, 3.085, 21.791], [5.324, 1.431, 18.338], [1.814, 6.577, 23.378], [5.917, 4.831, 23.801], [9.433, 3.128, 18.208], [2.737, 10.068, 19.674], [0.668, 4.828, 23.804], [1.815, 3.079, 23.378], [4.178, 1.41, 20.094], [8.312, 3.078, 21.792], [6.618, 3.032, 18.148], [9.46, 1.28, 20.082], [9.726, 8.327, 22.273], [7.064, 3.079, 23.378], [4.204, 4.845, 20.086], [2.801, 3.12, 19.677], [0.67, 8.328, 23.798], [4.477, 8.331, 22.273], [5.591, 10.081, 21.988], [6.68, 6.591, 18.094], [5.505, 4.77, 18.37], [1.682, 1.403, 19.767], [0.669, 1.33, 23.8], [8.311, 6.582, 21.791], [6.874, 1.256, 19.861], [4.06, 3.123, 18.089], [5.347, 8.255, 18.364], [3.11, 4.833, 23.75], [8.058, 6.607, 19.637], [0.34, 6.576, 21.988], [5.501, 6.319, 14.213], [9.459, 4.866, 20.164], [1.471, 3.228, 17.966], [8.066, 10.164, 19.724], [9.468, 8.385, 19.98], [0.342, 3.08, 21.987], [3.061, 10.078, 21.79], [2.423, 0.208, 14.569], [9.727, 4.827, 22.274], [4.726, 1.3, 16.345], [5.541, 5.008, 16.396], [0.274, 1.45, 18.244], [1.816, 6.956, 15.401], [8.361, 1.333, 23.749], [1.813, 10.078, 23.375], [0.288, 8.207, 18.325], [1.697, 8.272, 19.877], [4.247, 10.024, 18.315], [9.727, 1.33, 22.274], [5.919, 1.329, 23.803], [7.063, 6.58, 23.376], [8.023, 3.043, 19.665], [3.111, 8.329, 23.748], [2.813, 6.549, 19.683], [3.111, 1.331, 23.743], [6.916, 8.468, 19.696], [8.358, 4.83, 23.746], [4.477, 4.831, 22.274], [1.637, 4.807, 20.008], [8.362, 8.33, 23.75], [8.311, 10.081, 21.792], [0.195, 4.821, 18.573], [5.59, 3.08, 21.989], [3.062, 6.58, 21.791], [5.92, 8.332, 23.8], [9.171, 10.317, 17.892], [0.338, 10.078, 21.988], [8.268, 6.53, 13.949], [4.479, 1.329, 22.272], [7.065, 10.08, 23.379], [5.59, 6.582, 21.986], [5.553, 8.278, 16.267], [6.982, 4.841, 19.859], [0.104, 7.829, 13.933], [3.79, 6.157, 15.545], [1.371, 6.486, 18.147], [8.107, 10.368, 16.991], [5.881, 10.288, 15.334], [6.861, 10.348, 17.654], [2.75, 2.19, 15.836], [0.708, 7.633, 15.221], [4.199, 8.212, 20.131], [6.945, 6.599, 15.787], [4.358, 4.209, 12.477], [4.532, 7.156, 10.992], [0.131, 10.356, 14.744], [4.078, 6.6, 18.05], [6.346, 4.871, 12.868], [8.207, 10.389, 15.658], [0.121, 8.44, 16.196], [1.237, 10.038, 18.23]]}, "structure_after_r2SCAN": {"cell_angstrom": [10.5, 10.5, 29.0], "elements": "Si O Si O Si O Si Si O O O Si O Si O O O Si O O O O Si O Si O O O O Si O O O O O O Si Si Si Si Si O O O O O Si O O O O O O O O O Si O O O Si Si O O O Si O Si O O Si Si O O Hf Hf O O Hf O Hf O O O O Hf Hf O Hf O Hf O O Hf O O O O O Hf O Hf O O O O Hf O O O O Hf O O Hf O O Hf Hf O O Hf O Hf Hf O Hf O O O Hf O O O Hf O O O O O O Hf Hf O O O O Y O B Y O Y B O Y O O Y O Y O O O", "tags": "01010000111111011111110110011001001011101000011110000010000101001101001012122112212112211222111221112121111122121111221112221212122122122212122211111111111111111111", "positions_angstrom": [[3.743, 9.258, 7.294], [5.283, 4.822, 10.043], [0.996, 9.025, 6.452], [4.974, 10.617, 13.176], [5.669, 6.847, 7.46], [3.729, 0.395, 7.507], [1.188, 6.043, 6.133], [9.689, 3.949, 5.901], [9.664, 6.818, 11.41], [0.882, 1.72, 15.874], [7.202, 2.65, 12.944], [8.735, 1.253, 9.356], [3.148, 8.916, 12.446], [1.462, 3.624, 10.652], [6.398, 7.084, 8.885], [2.885, 6.311, 12.666], [2.867, 0.989, 11.811], [5.725, 6.359, 10.198], [0.399, 4.573, 9.871], [9.235, -0.029, 10.209], [2.809, 4.507, 14.603], [0.876, 2.142, 10.498], [3.985, 4.706, 6.254], [7.16, 0.262, 11.654], [1.333, 0.794, 11.28], [5.349, 4.508, 5.328], [6.988, 3.467, 7.162], [8.32, 2.347, 10.514], [1.478, 10.142, 10.171], [10.188, 5.199, 8.567], [9.614, 4.097, 7.529], [0.333, 0.501, 12.477], [8.946, 6.193, 8.852], [3.477, 3.138, 6.493], [1.552, 4.076, 12.218], [4.702, 2.614, 8.574], [3.413, 10.469, 12.973], [9.58, 7.519, 12.9], [4.598, 3.329, 10.007], [4.295, 1.884, 7.19], [7.069, 1.911, 11.53], [2.595, 9.152, 6.144], [4.532, 5.652, 7.504], [8.241, 4.316, 5.196], [0.747, 9.041, 8.063], [2.998, 3.629, 10.121], [2.85, 4.693, 12.975], [7.922, 8.396, 10.3], [8.841, 8.99, 12.631], [8.18, 1.117, 6.158], [0.695, 7.567, 5.786], [9.844, 1.242, 8.167], [0.072, 10.287, 5.964], [0.232, 5.026, 5.315], [1.897, 7.612, 10.493], [2.716, 5.594, 5.729], [6.854, 4.629, 6.011], [5.634, 1.477, 6.377], [7.288, 1.22, 8.569], [5.634, 2.45, 10.917], [9.772, 1.103, 6.516], [8.296, 9.669, 11.246], [5.046, 8.304, 6.957], [3.22, 8.6, 8.687], [7.158, 6.083, 11.017], [8.47, 6.87, 10.309], [6.85, 6.189, 6.52], [1.758, 8.817, 9.363], [0.929, 5.877, 7.744], [10.278, 2.436, 5.717], [3.103, 7.542, 11.617], [7.044, 1.832, 7.072], [9.643, 6.721, 17.639], [3.335, 3.331, 21.297], [5.605, 1.668, 17.851], [2.087, 6.823, 22.883], [6.19, 5.078, 23.307], [9.701, 3.38, 17.751], [3.018, 10.301, 19.184], [0.94, 5.074, 23.31], [2.087, 3.325, 22.883], [4.461, 1.657, 19.609], [8.585, 3.325, 21.297], [6.89, 3.272, 17.669], [9.728, 1.523, 19.612], [9.998, 8.573, 21.779], [7.337, 3.326, 22.884], [4.475, 5.085, 19.583], [3.079, 3.364, 19.209], [0.942, 8.574, 23.303], [4.749, 8.577, 21.779], [5.864, 10.327, 21.494], [6.938, 6.815, 17.605], [5.778, 4.999, 17.872], [1.968, 1.634, 19.327], [0.942, 1.576, 23.306], [8.584, 6.828, 21.296], [7.148, 1.5, 19.389], [4.314, 3.342, 17.592], [5.615, 8.502, 17.841], [3.383, 5.079, 23.255], [8.321, 6.851, 19.148], [0.613, 6.822, 21.494], [5.758, 6.455, 13.722], [9.724, 5.115, 19.682], [1.746, 3.457, 17.551], [8.322, 10.404, 19.25], [9.735, 8.636, 19.506], [0.615, 3.326, 21.493], [3.333, 10.325, 21.295], [2.591, 0.404, 14.32], [10.0, 5.074, 21.78], [5.033, 1.562, 15.87], [5.808, 5.176, 15.893], [0.529, 1.696, 17.854], [2.307, 7.624, 15.107], [8.634, 1.579, 23.255], [2.086, 10.324, 22.88], [0.56, 8.44, 17.864], [1.97, 8.507, 19.395], [4.518, 10.27, 17.825], [10.0, 1.576, 21.779], [6.191, 1.576, 23.308], [7.335, 6.826, 22.882], [8.286, 3.294, 19.182], [3.384, 8.576, 23.254], [3.09, 6.791, 19.185], [3.383, 1.577, 23.248], [7.183, 8.719, 19.172], [8.631, 5.077, 23.252], [4.749, 5.077, 21.78], [1.906, 5.06, 19.541], [8.634, 8.576, 23.255], [8.583, 10.327, 21.298], [0.471, 5.066, 18.105], [5.863, 3.326, 21.495], [3.334, 6.826, 21.296], [6.192, 8.578, 23.306], [9.44, 10.57, 17.43], [0.611, 10.325, 21.493], [8.764, 6.588, 13.895], [4.751, 1.576, 21.778], [7.337, 10.326, 22.884], [5.863, 6.828, 21.492], [5.862, 8.555, 15.769], [7.247, 5.085, 19.369], [0.531, 7.907, 13.526], [4.06, 6.476, 15.131], [1.649, 6.719, 17.66], [8.38, 10.662, 16.532], [6.203, 10.625, 14.805], [7.132, 10.628, 17.165], [2.981, 2.455, 15.581], [1.071, 7.971, 14.829], [4.476, 8.45, 19.627], [7.197, 6.816, 15.321], [4.249, 4.05, 12.544], [4.569, 7.222, 10.895], [0.303, 10.646, 14.534], [4.355, 6.84, 17.535], [6.254, 4.622, 12.74], [8.508, 10.723, 15.206], [0.28, 8.656, 15.758], [1.514, 10.283, 17.752]]}, "run_times": ["melt and quench of 2 cells with the learned potential PET-MAD, 64 runs (164 atoms): 1,966 to 5,581 s each on 4 vCPUs (AMD EPYC, Intel Xeon).", "r²SCAN relaxation, 127 runs (164 atoms): 121 to 955 s each on 16 vCPUs (AMD EPYC, Intel Xeon).", "HSE06 single point, 4 runs (164 atoms): 541 to 671 s each on 16 vCPUs (AMD EPYC)."]}